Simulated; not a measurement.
{"formula": "Sr2NbN3", "space_group": "C2/c", "property": "Seebeck coefficient against doping and temperature", "of": {"carriers": "holes"}, "method": {"name": "Boltzmann equation at a constant relaxation time, on HSE06's bands with spin–orbit coupling, as our own script fitted them to its levels and r²SCAN's", "program": "The DFT code and BoltzTraP2 26.3.1", "known_error": "In our only tests with gaps over 1 eV in r²SCAN, on three oxides and TiCoSb, whose gaps reach 2.2 eV, it fell short of all 14 measured coefficients, typically by a third. Our checks add no k-points between the lines that a note describes, so a value can occasionally be off by several times what they show, above all where many bands cross near an edge, as in a supercell."}, "notes": ["Each mass is that of one parabolic band with as many holes and the same conductivity or Seebeck coefficient.", "The values without an axis are for grains of all orientations side by side. In so low a symmetry the axes are the conductivity's principal ones, which are found anew at each doping and temperature.", "While one sign of carrier conducts, the coefficient depends on how the relaxation time changes with energy, and not on its length. The second set of values has scattering in proportion to the density of states, which in doped crystals missed measurements by more, nearly always falling short, and sometimes had the wrong sign.", "Doping only moves the Fermi level in the static crystal's bands, which is crude at 10²¹ per cm³. Phonon drag and polarons are left out, and whether the crystal can be so doped or so heated isn't calculated.", "The remaining notes are on the crystal's structure and ground state.", "The gap in r²SCAN is typically 20 to 30% too narrow, by our tests."], "caution": "Some of these results are doubtful; see the notes after them.", "values": {"net_doping_per_cm3": [1e+18, 1e+19, 1e+20, 1e+21], "seebeck_coefficient_microvolt_per_K": {"300 K": [650, 452, 263, 107], "600 K": [746, 548, 351, 163], "900 K": [790, 591, 393, 199]}, "seebeck_coefficient_with_scattering_by_density_of_states_microvolt_per_K": {"300 K": [566, 369, 178, 58], "600 K": [675, 476, 281, 109], "900 K": [732, 534, 337, 149]}, "seebeck_coefficient_by_axis_microvolt_per_K": {"best conducting": {"300 K": [649, 452, 262, 103], "600 K": [743, 544, 347, 159], "900 K": [786, 587, 389, 195]}, "second": {"300 K": [686, 488, 296, 124], "600 K": [767, 568, 370, 175], "900 K": [804, 606, 407, 211]}, "third": {"300 K": [602, 405, 215, 84], "600 K": [718, 520, 325, 151], "900 K": [776, 577, 380, 192]}}, "conductivity_over_relaxation_time_1e18_per_ohm_m_s": {"300 K": [0.012, 0.12, 1.2, 9.8], "600 K": [0.009, 0.09, 0.89, 7.8], "900 K": [0.0069, 0.069, 0.69, 6.2]}, "conductivity_over_relaxation_time_by_axis_1e18_per_ohm_m_s": {"best conducting": {"300 K": [0.024, 0.24, 2.3, 19], "600 K": [0.017, 0.17, 1.7, 15], "900 K": [0.013, 0.13, 1.3, 12]}, "second": {"300 K": [0.0074, 0.074, 0.75, 7.6], "600 K": [0.0069, 0.069, 0.69, 6.4], "900 K": [0.0058, 0.058, 0.57, 5.3]}, "third": {"300 K": [0.0053, 0.053, 0.48, 2.6], "600 K": [0.0029, 0.029, 0.28, 2.1], "900 K": [0.002, 0.02, 0.2, 1.7]}}, "fermi_level_below_the_valence_band_top_eV": {"300 K": [-0.13, -0.07, 0.0, 0.09], "600 K": [-0.32, -0.21, -0.08, 0.05], "900 K": [-0.55, -0.37, -0.19, 0.01]}, "conductivity_mass_in_electron_masses": {"300 K": [2.3, 2.3, 2.4, 2.9], "600 K": [3.1, 3.1, 3.2, 3.6], "900 K": [4.1, 4.1, 4.1, 4.5]}, "seebeck_mass_in_electron_masses": {"300 K": [3.4, 3.4, 3.5, 3.9], "600 K": [3.5, 3.5, 3.5, 3.4], "900 K": [3.3, 3.3, 3.3, 3.2]}, "highest_power_factor_over_relaxation_time_1e10_W_per_m_K2_s": {"300 K": 12, "600 K": 21, "900 K": 25}, "doping_at_that_power_factor_per_cm3": {"300 K": 6e+20, "600 K": 8e+20, "900 K": 1e+21}, "seebeck_coefficient_at_that_power_factor_microvolt_per_K": {"300 K": 144, "600 K": 178, "900 K": 199}, "gap_of_these_bands_eV": 3.36}, "structure": {"cell": {"a": 6.022, "b": 11.237, "c": 12.567, "beta": 92.53}, "sites": [["Sr", "8f", 0.2301, 0.1157, 0.4227], ["Sr", "8f", 0.2414, 0.2017, 0.8578], ["Nb", "8f", 0.2333, 0.4987, 0.3368], ["N", "4e", 0, 0.5874, 0.25], ["N", "4e", 0, 0.998, 0.25], ["N", "8f", 0.1669, 0.338, 0.3749], ["N", "8f", 0.2097, 0.0929, 0.0406]], "relaxed_in": "r²SCAN", "starting_structure": "a calculated one from the Materials Project"}, "ground_state": {"method": "r²SCAN", "program": "dft", "energy_above_hull_meV_per_atom": 0, "magnetic_order": "none"}, "notes_on_the_results": {"notes": ["The bands are r²SCAN's, corrected by a fit to HSE06's own levels at 36 k-points. Near the edges the fit misses a point that is left out of it by about 7 meV, on average.", "The bands have a gap of 3.36 eV.", "The sums count the calculated bands' states within 1.2 eV of the band edges, with BoltzTraP2's limit on the Fermi function's argument (fd._FD_XMAX) set to 60. For the second set, our script finds the mean squared velocity at each energy in bins of 0.005 meV, on up to eight randomly shifted k-meshes.", "BoltzTraP2 interpolated the bands from 466 k-points that symmetry leaves distinct, and misses further points near the edges by about 4 meV. The crystal's lattice planes lie up to 12.6 Å apart, so each k-point near a band edge was put on a line of 12 across the zone, at right angles to those planes. As a check, the sums were repeated with lines of half as many, and with a Fourier series that is smoother from one line to the next, each time with other random shifts. That changes the given tables of Seebeck coefficients and conductivities by 5% or less, with a coefficient's size taken as at least 86 μV/K and at most 500.", "The highest power factor is sought among the dopings of 10¹⁷ to 10²¹ per cm³ that give the coefficient the carriers' own sign, and leave the Fermi level within 0.5 eV of the gap. At 900 K it is still rising at one of those limits.", "The remaining notes are on the crystal's structure and ground state.", "Learned potentials relaxed some other structures of this formula and put them higher, and DFT didn't calculate them, so one may still be lower."]}, "run_times": {"this_property": ["r²SCAN+SOC single point with band energies, 7 runs (24 atoms, 24 k-points): from 17 s (bands at 4 k-points) to 75 s (bands at 58 k-points) on 16 vCPUs (AMD EPYC), summing to 5.2 min.", "Gaussian-process model of a hybrid's correction to the bands, 3 runs: 2 to 3 s each on 4 vCPUs (AMD EPYC), summing to 7 s.", "HSE06+SOC single point with band energies, 4 runs (24 atoms, 12 k-points, light settings): from 72 s (bands at 6 k-points) to 92 s (bands at 9 k-points) on 32 vCPUs (AMD EPYC), summing to 5.5 min.", "r²SCAN+SOC single point with band energies, 4 runs (24 atoms, 24 k-points, bands at 72 k-points): 2.6 to 6.4 min each on 16 vCPUs (Intel Xeon), summing to 16 min.", "BoltzTraP2, band interpolation and Boltzmann transport, 3 runs (24 atoms, 20 bands): from 32 s (466 irreducible k-points) to 36 s (259 irreducible k-points) on 4 vCPUs (AMD EPYC), summing to 1.7 min.", "Together these used 8.8 vCPU-hours."]}}